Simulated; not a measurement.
{"formula": "Ag6SeSF2", "space_group": "P1", "property": "refractive index and optical absorption", "method": {"name": "r²SCAN by independent particles, moved to HSE06's gap, without excitons, local fields, phonons or spin–orbit coupling", "program": "dft", "known_error": "In our tests on 54 crystals with direct gaps over 1.2 eV, it missed the refractive index measured below the gap by 3% on average, while Abbe numbers were about a quarter too high, and absorption near the edge was often only half the measured."}, "notes": ["The onsets share the error of HSE06's gap. In our tests on 80 compounds of Cu or Ag, HSE06 missed the measured gap by 0.35 eV on average, and was usually too narrow.", "Coordinates of k are in the reciprocal axes of the conventional cell.", "The remaining notes are on the crystal's structure and ground state.", "r²SCAN puts Cu's and Ag's filled d levels too high, so such a compound's gap is typically 0.6 to 1.1 eV too narrow, and can close."], "caution": "Some of these results are doubtful; see the notes after them.", "structure": {"cell": {"a": 6.123, "b": 6.396, "c": 6.385, "alpha": 61.15, "beta": 64.39, "gamma": 62.47}, "sites": [["Ag", "1a", 0, 0, 0], ["Ag", "1a", 0.0258, 0.6277, 0.8346], ["Ag", "1a", 0.0957, 0.4034, 0.5078], ["Ag", "1a", 0.3201, 0.8047, 0.3064], ["Ag", "1a", 0.5473, 0.837, 0.6215], ["Ag", "1a", 0.6477, 0.2969, 0.3427], ["Se", "1a", 0.3668, 0.1815, 0.8189], ["S", "1a", 0.7907, 0.6831, 0.2613], ["F", "1a", 0.6752, 0.4451, 0.9342], ["F", "1a", 1.0003, 0.0489, 0.5359]], "relaxed_in": "r²SCAN", "starting_structure": "a calculated one from the Alexandria database"}, "values": {"refractive_index_at_long_wavelengths": 2.64, "electronic_permittivity": 6.98, "refractive_index_at_589_nm": 3.1, "refractive_index_at_589_nm_by_polarisation": {"at 50° from b": 2.97, "at 30° from a": 2.99, "at 53° from b": 3.33}, "birefringence_at_long_wavelengths": 0.156, "birefringence_at_589_nm": 0.361, "abbe_number": null, "onset_of_direct_absorption_at_1_per_μm_eV": 1.9, "onset_above_band_gap_eV": 0.61, "onset_of_direct_absorption_at_10_per_μm_eV": 2.48, "direct_absorption_at_589_nm_per_μm": 3.7, "efficiency_of_an_ideal_solar_cell_0.5_μm_thick_by_direct_absorption_percent": 14.9}, "ground_state": {"method": "r²SCAN", "program": "dft", "energy_above_hull_meV_per_atom": 17, "magnetic_order": "none"}, "notes_on_the_results": {"notes": ["Every transition is moved up by 0.63 eV, which makes the least direct gap 1.89 eV, as in HSE06. The band gap in HSE06 is 1.29 eV, and without phonons nothing is absorbed between the two.", "The transition across r²SCAN's least direct gap, at a point near k = (0.06, 0.1, 0.09), is weak: its Kane energy 2|p|²/m is 0.69 eV, as a mean over polarisations. The first transition at that point whose mean Kane energy is 1 eV or more lies 2.94 eV higher.", "Some polarisation reaches 1 per μm at 1.89 eV, and at 2.06 eV all of them do, a spread of 0.17 eV. The first polarisation lies at 57° from b and the last at 17° from a, 80° apart.", "Up to 9 eV, the mean ε₂, smoothed, has peaks of 6.3 at 3.1 eV and 7.4 at 4.7 eV.", "Light of 589 nm lies above the direct gap, so the index there is the real part of a complex one, which we haven't tested and which can change fast with the wavelength. The mean index rises by 0.2324 from 656 to 486 nm, for an Abbe number of 9.0, which doesn't count, since the crystal absorbs at or near those wavelengths.", "Sunlight (AM1.5G) offers 36.0 mA/cm² above the band gap of 1.29 eV, of which a film 500 nm thick on a mirror, with no reflection at its front, absorbs 16.6 by direct transitions. With only the radiative loss of a perfect absorber with that gap, a film's efficiency would be 14.9%. With so indirect a gap a real film also absorbs with a phonon's help, as silicon does, and could be far more efficient."]}, "run_times": {"this_property": ["HSE06 single point with band energies (10 atoms, 100 k-points, bands at 10 k-points): 72 s on 16 vCPUs (AMD EPYC).", "r²SCAN single point with independent-particle optics, 2 runs (10 atoms, 210 k-points): 29 s (1 k-point for the optics, 15 empty bands) and 3.6 min (38 empty bands) on 16 vCPUs (AMD EPYC).", "Together these used 85 vCPU-minutes."]}}